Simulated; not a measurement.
{"formula": "Zn2GaAl8", "space_group": "C2/m", "property": "optical response and colour of a metal", "method": {"name": "r²SCAN", "program": "dft", "known_error": "In our tests on 21 metals, its reflectance near 633 nm missed the measured one by 4 percentage points in the median, but by 19 to 28 in copper, TiN and AuAl₂, and in an earlier test by 38 in VN."}, "notes": ["The spectrum is that of independent particles, without local fields or spin–orbit coupling. The free electrons' damping isn't calculated, but taken as 0.1 eV. The transitions between bands are smeared by 0.1 eV, and their lifetimes, which would smooth peaks and dips, are left out.", "A reflectance is a flat surface's at normal incidence, and the colour is that of its mirror reflection in daylight. They and ε are means over polarisations. The film is free-standing and has that mean ε, and the sunlight is AM1.5G. The sphere is far smaller than the wavelength, and a value for a range is a mean over photon energy. The dip is the lowest clear local minimum from 390 to 750 nm, and its place is only rough.", "The lowest plasmon is taken as the first energy at which ε₁ rises through zero with an ε₂ under 2, or under 5 if that zero is sharp. The strongest peak of energy loss can lie far higher. Over 8 eV ε₁ often grazes zero, so the plasmon can be many eV wide, and another zero could have counted. Its energy hasn't been tested against measurement."], "values": {"unscreened_plasma_energy_of_free_electrons_eV": 10.63, "least_unscreened_plasma_energy_over_polarisations_eV": 10.25, "polarisation_of_plasmon_and_onset": "none, as they are those of the mean ε", "lowest_plasmon_eV": 15.42, "interband_onset_eV": null, "reflectance_percent": {"450 nm": 90, "550 nm": 88, "633 nm": 85, "650 nm": 83}, "permittivity_at_633_nm": {"ε1": -49, "ε2": 40}, "dip_in_reflectance": {"wavelength_nm": 720, "reflectance_percent": 81}, "interband_ε2": {"0.5 eV": 178, "0.75 eV": 79, "1 eV": 32, "1.25 eV": 20, "1.5 eV": 21, "2 eV": 36, "3 eV": 7.5, "5 eV": 1.3}, "plasmonic_quality_−ε1/ε2_at_633_nm": 1.2, "colour_CIELAB": {"L*": 95, "a*": -1, "b*": -1, "C*": 2}, "sunlight_absorbed_by_an_opaque_piece_percent": 10, "daylight_through_a_10_nm_film_percent": 7, "width_of_hyperbolic_range_eV": 0.0, "absorption_of_a_small_sphere_in_water_um2_per_um3": {"400 to 700 nm": 3.0, "700 to 1350 nm": 1.0}, "mean_interband_ε2_from_800_to_2500_nm": 55}, "structure": {"cell": {"a": 14.289, "b": 4.013, "c": 6.307, "beta": 106.15}, "sites": [["Zn", "4i", 0.2717, 0, 0.3627], ["Ga", "2a", 0, 0, 0], ["Al", "4i", 0.0929, 0, 0.4584], ["Al", "4i", 0.1827, 0, 0.912], ["Al", "4i", 0.3616, 0, 0.8122], ["Al", "4i", 0.4528, 0, 0.2738]], "relaxed_in": "r²SCAN", "starting_structure": "a calculated one from the Alexandria database"}, "ground_state": {"method": "r²SCAN", "program": "dft", "energy_above_hull_meV_per_atom": 44, "magnetic_order": "none"}, "notes_on_the_results": {"notes": ["The free electrons' plasma energy is 10.63 eV (11.1 along b, 10.6 at 27° from c and 10.3 at 11° from a). With the transitions between bands, the lowest plasmon lies at 15.42 eV, where the mean ε₁ rises through zero and ε₂, with the free electrons' part, is 0.16.", "Up to 8 eV, the mean ε₂ of the transitions between bands has a local peak of 42 at 1.8 eV. It is already over 1 at 0.3 eV, the lowest energy that is looked at, so no onset is given. A clear window, in which it stays under 1 just above the plasmon, is looked for only where the plasmon lies under 5 eV.", "At 633 nm, depending on the polarisation, the reflectance runs from 82 to 87%, a contrast of 6 points by the unrounded values.", "Between 0.5 and 5 eV, a small sphere of it in water absorbs with its most prominent peak at 1.74 eV, where its cross-section for each volume is 2.7 μm² per μm³ and ε is −30 + 33i for the polarisation that absorbs most. By 5 eV that cross-section has risen further, to 23. The sphere's plasmon needs ε₁ near −3.5 and a small ε₂."]}, "run_times": {"this_property": ["r²SCAN single point with independent-particle optics (11 atoms, 392 k-points, 196-point k-mesh for the optics, 87 bands, k·p interpolation between the k-points): 39 s on 16 vCPUs (AMD EPYC)."]}}